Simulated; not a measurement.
{"formula": "Li2InPaBr8", "space_group": "P2/m", "property": "refractive index and optical absorption", "method": {"name": "r²SCAN+rVV10 by independent particles, moved to HSE06's gap, without excitons, local fields, phonons or spin–orbit coupling", "program": "dft", "known_error": "In our tests on 54 crystals with direct gaps over 1.2 eV, it missed the refractive index measured below the gap by 3% on average, while Abbe numbers were about a quarter too high, and absorption near the edge was often only half the measured."}, "notes": ["The onsets share the error of HSE06's gap. In our three tests on gaps that end in an empty f level, HSE06 without spin–orbit coupling lay 0 to 1.1 eV above the measured optical gap.", "Coordinates of k are in the reciprocal axes of the conventional cell.", "The remaining notes are on the crystal's structure and ground state.", "Few compounds of Pa have been made, so a missing competing phase is likelier than usual.", "Where empty 5f levels set the gap, that in r²SCAN+rVV10 can be far narrower than a hybrid functional's, and we haven't tested it against measurement.", "With spin–orbit coupling a gap in r²SCAN+rVV10 is usually too narrow, so it needn't be nearer the real one than the gap without."], "caution": "Some of these results are doubtful; see the notes after them.", "values": {"refractive_index_at_long_wavelengths": 2.04, "electronic_permittivity": 4.18, "refractive_index_at_589_nm": 2.02, "refractive_index_at_589_nm_by_polarisation": {"along b": 2.12, "at 37° from a": 2.0, "at 45° from c": 2.03}, "birefringence_at_long_wavelengths": 0.271, "birefringence_at_589_nm": 0.114, "abbe_number": null, "onset_of_direct_absorption_at_1_per_μm_eV": 1.63, "onset_above_band_gap_eV": 0.31, "onset_of_direct_absorption_at_10_per_μm_eV": 3.59, "direct_absorption_at_589_nm_per_μm": 9.0, "efficiency_of_an_ideal_solar_cell_0.5_μm_thick_by_direct_absorption_percent": 22.1}, "structure": {"cell": {"a": 6.428, "b": 9.269, "c": 6.617, "beta": 97.13}, "sites": [["Li", "2i", 0, 0.1712, 0], ["In", "1g", 0.5, 0, 0.5], ["Pa", "1h", 0.5, 0.5, 0.5], ["Br", "2m", 0.2106, 0, 0.8319], ["Br", "2n", 0.2565, 0.5, 0.8003], ["Br", "4o", 0.2568, 0.2854, 0.3123]], "relaxed_in": "r²SCAN+rVV10", "starting_structure": "a calculated one from the Alexandria database"}, "ground_state": {"method": "r²SCAN+rVV10", "program": "dft", "energy_above_hull_meV_per_atom": 100, "magnetic_order": "none"}, "notes_on_the_results": {"notes": ["Every transition is moved up by 0.87 eV, which makes the least direct gap 1.36 eV, as in HSE06. The band gap in HSE06 is 1.32 eV, and without phonons nothing is absorbed between the two.", "The transition across r²SCAN+rVV10's least direct gap, at the zone-boundary point k = (0, 0.5, 0.5), is forbidden or nearly so: its Kane energy 2|p|²/m is under 0.01 eV. The first transition at that point whose mean Kane energy is 1 eV or more lies 2.29 eV higher.", "Some polarisation reaches 1 per μm at 1.62 eV, and at 2.05 eV all of them do, a spread of 0.43 eV. The first polarisation lies along b and the last at 42° from a, 90° apart.", "Up to 8 eV, the mean ε₂, smoothed by 0.1 eV, has peaks of 1.6 at 2.1 eV, 3.2 at 3.9 eV and 5.8 at 6.6 eV.", "Light of 589 nm lies above the direct gap, so the index there is the real part of a complex one, which we haven't tested and which can change fast with the wavelength. The mean index doesn't rise from 656 nm to 486, where it is 2.12 and 1.97, so it has no Abbe number.", "Sunlight (AM1.5G) offers 35.4 mA/cm² above the band gap of 1.32 eV, of which a film 500 nm thick on a mirror, with no reflection at its front, absorbs 23.6. With only the radiative loss of a perfect absorber with that gap, a film's efficiency would be 22.1%. That is as uncertain as the absorption near the edge.", "The shift exceeds the gap that it corrects, so the strength of the absorption near the edge is uncertain. If p, d or f levels of Pa form a band edge, spin–orbit coupling mixes them, which can brighten a weak or forbidden transition, though not one that parity forbids, and can shrink the spread between polarisations. r²SCAN+rVV10 misplaces the f levels of Pa, so the transitions from or to them are unreliable.", "Spin–orbit coupling, which is left out, narrows the least direct gap by 0.20 eV, and may move the onsets by as much. The absorption at 589 nm could then be much stronger."]}, "run_times": {"this_property": ["HSE06 single point with band energies (12 atoms, 40 k-points, bands at 5 k-points): 64 s on 32 vCPUs (AMD EPYC).", "r²SCAN+rVV10 single point with independent-particle optics (12 atoms, 90 k-points, 45-point k-mesh for the optics, 124 bands, k·p interpolation between the k-points): 16 s on 16 vCPUs (AMD EPYC).", "r²SCAN+rVV10 single point with independent-particle optics (12 atoms, 90 k-points, 1 k-point for the optics, 29 empty bands): 12 s on 16 vCPUs (AMD EPYC).", "Together these used 42 vCPU-minutes."]}}